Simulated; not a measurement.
{"formula": "CsNaThO3", "space_group": "P2_1/m", "property": "Bader charges", "method": {"name": "r²SCAN, with Bader's analysis of the density", "program": "our DFT code", "known_error": "In our tests on over 100 crystals, our DFT code's and VASP's mean charges of an element differed by 0.01 e in the median, and by about 0.3 e at most, in perchlorates, where our DFT code's match a calculation with all the electrons."}, "notes": ["Sites are numbered by element in the order of the structure's list, and are given only where an element's atoms differ by 0.05 e or more.", "A Bader charge is not an oxidation state: in a salt it's usually smaller, and in an alloy it also counts how the atoms share the space.", "Our own script averages the atoms' charges, and gives any maximum of the density on a bond between two like atoms of a non-metal or metalloid to those atoms.", "The values leave out spin–orbit coupling.", "The remaining notes are on the crystal's structure and ground state.", "The gap in r²SCAN is typically 20 to 30% too narrow, by our tests.", "With spin–orbit coupling a gap in r²SCAN is usually too narrow, so it needn't be nearer the real one than the gap without."], "values": {"mean_charges_e": {"Cs": 0.81, "Na": 0.85, "Th": 2.64, "O": -1.43}, "charges_of_unlike_sites_e": {"O1": -1.47, "O2": -1.42, "O3": -1.42}, "mean_basin_volumes_Å3": {"Cs": 35.8, "Na": 9.4, "Th": 19.5, "O": 18.9}}, "structure": {"cell": {"a": 7.368, "b": 3.763, "c": 9.802, "beta": 108.21}, "sites": [["Cs", "2e", 0.1348, 0.25, 0.1943], ["Na", "2e", 0.8462, 0.25, 0.4514], ["Th", "2e", 0.373, 0.25, 0.8299], ["O", "2e", 0.0819, 0.25, 0.6706], ["O", "2e", 0.5517, 0.25, 0.2766], ["O", "2e", 0.6724, 0.25, 0.0236]], "relaxed_in": "r²SCAN", "starting_structure": "a calculated one from the Alexandria database"}, "ground_state": {"method": "r²SCAN", "program": "our DFT code", "energy_above_hull_meV_per_atom": 64, "magnetic_order": "none"}, "notes_on_the_results": {"notes": ["The basins leave out 6% of the cell, where the density is under 0.001 electrons per bohr³."]}, "run_times": {"this_property": ["Our DFT code, r²SCAN single point with Bader charges (12 atoms, 140 k-points): 44 s on 4 vCPUs (Intel Xeon)."]}}